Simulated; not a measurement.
{"formula": "K2CoCl2F4", "space_group": "C2/m", "property": "relaxed structure and formation energy", "method": {"name": "r²SCAN+U (U = 2.3 eV on Co)", "program": "dft", "known_error": "On oxides and halides with a U in our tests, it missed measured formation enthalpies by 0.03 eV per atom and volumes by 1% on average. Its competing phases and elements may have used any of our builds. Put on one zero, their energies agreed within 0.13 meV per atom in nine of ten, but about one magnetic run in fifty ended in another state."}, "notes": ["A learned potential took the relaxation's first steps, and DFT finished it. No distortion of lower symmetry was looked for, except any that an order of spins or orbitals brings, so the crystal may be unstable against one.", "The hull is built from a list of measured and predicted phases of these elements, in the same method. Most of those were relaxed by a learned potential and then loosely by DFT, which in a few left the potential's cell as it was.", "The energies of the metals with a U, and of O₂, F₂ and Cl₂, each have a shift that is fitted to measured formation enthalpies.", "In our tests on fluorides of Cr and Co, the method favoured the metal's higher valence by about 0.2 eV per metal atom, which bears on the energy above the hull.", "The formation energy is relative to bcc K, Co's fitted energy, Cl₂'s fitted energy and F₂'s fitted energy.", "Our list of phases has no other structure of this formula, so none was compared.", "Its gap is called direct or indirect in the zone of the magnetic cell, which is twice as large as the crystal's primitive cell and folds its bands.", "In our tests on five chlorides and bromides, the gap in r²SCAN with a U was up to 1.5 eV too narrow. We have tested no fluoride, whose gap may be several eV too narrow.", "r²SCAN+U can choose the wrong magnetic order, or give one to a crystal that really has none.", "With a U, an order of the d orbitals can distort a crystal far more than it really does."], "caution": "Some of these results are doubtful; see the notes after them.", "structure": {"cell": {"a": 10.149, "b": 6.295, "c": 6.504, "beta": 126.89}, "sites": [["K", "4i", 0.2574, 0, 0.7915], ["Co", "2a", 0, 0, 0], ["Cl", "4i", 0.2729, 0, 0.3166], ["F", "8j", 0.0307, 0.2021, 0.8389]], "relaxed_in": "r²SCAN+U (U = 2.3 eV on Co)", "before_relaxation": {"source": "a calculated one, made by putting other elements into a structure from the Materials Project or the Crystallography Open Database and relaxing it with the learned potential PET-OMat", "space_group": "I4/mmm", "cell": {"a": 6.482, "c": 8.161}, "sites": [["K", "4d", 0, 0.5, 0.25], ["Co", "2a", 0, 0, 0], ["Cl", "4e", 0, 0, 0.2734], ["F", "8h", 0.198, 0.198, 0]]}}, "values": {"formation_energy_eV_per_atom": -2.081, "energy_above_hull_meV_per_atom": 129, "band_gap_eV": 1.63, "gap_is_direct": true, "least_direct_gap_eV": 1.63, "density_g_per_cm3": 2.84, "volume_Å3_per_atom": 18.46, "magnetic_order": "antiferromagnetic", "kind_of_order_is_decided_in_this_method": true, "net_moment_μB_per_formula_unit": 0.0, "dimensions_of_bonding": 3, "is_polar": false, "nearest_neighbours_Å": {"Co–F": 1.79, "Co–Cl": 2.25, "K–F": 2.78}, "neighbours": {"K": "6 F (2 at 2.78, 2 at 2.80 and 2 at 3.21 Å) and 4 Cl (1 at 3.19, 2 at 3.20 and 1 at 3.32 Å) [2 more F at 3.55 Å]", "Co": "4 F at 1.79 Å and 2 Cl at 2.25 Å [CoF₄Cl₂ octahedron]", "Cl": "1 Co at 2.25 Å and 4 K (1 at 3.19, 2 at 3.20 and 1 at 3.32 Å)", "F": "1 Co at 1.79 Å and 3 K (1 at 2.78, 1 at 2.80 and 1 at 3.21 Å)"}, "shortest_distances_of_other_pairs_Å": {"K–Co": 3.59, "K–K": 3.95}, "lowest_mixture_of_other_formulas": [{"formula": "KCl3", "space_group": "Pnma", "share_of_atoms": 0.296, "formation_energy_eV_per_atom": -1.182, "structure_is_from": "our own calculations"}, {"formula": "K2CoF5", "space_group": "C2/m", "share_of_atoms": 0.296, "formation_energy_eV_per_atom": -2.688, "structure_is_by_analogy": true}, {"formula": "KCoF4", "space_group": "Pbcm", "share_of_atoms": 0.222, "formation_energy_eV_per_atom": -2.542, "structure_is_by_analogy": true}, {"formula": "KCoF3", "space_group": "Pm-3m", "share_of_atoms": 0.185, "formation_energy_eV_per_atom": -2.694, "structure_is_from": "the Materials Project"}], "energy_above_that_mixture_meV_per_atom": 129}, "notes_on_the_results": {"notes": ["The lowest orders that were compared lie within 1 meV per magnetic atom of each other, so in this method the crystal would order only below about 10 K, if at all, unless other pairs of spins couple more strongly.", "The crystal's relaxation began in space group I4/mmm with 9 atoms in the primitive cell, and didn't keep that symmetry.", "Occupations of the d shells' natural orbitals, out of 1 for each spin, with U = 2.3 eV on Co: Co, majority 1.00 × 3, 0.61, 0.46 and minority 1.00 × 2, 0.39, 0.38, 0.16.", "The electrons with a U may settle in several states, and this is the lowest that a search found in this cell. The orbitals with a U have less symmetry than the starting structure, and the atoms were free to follow."]}, "run_times": {"relaxation_and_ground_state": ["r²SCAN+U single point, 18 runs: from 10 s (9 atoms, 75 k-points, spin-polarised) to 31 s (9 atoms, 144 k-points, spin-polarised, light settings) on 4 vCPUs (Intel Xeon), summing to 5.6 min.", "r²SCAN+U single point, 8 runs (spin-polarised): from 6 s (9 atoms, 240 k-points) to 24 s (18 atoms, 72 k-points, light settings) on 16 vCPUs, summing to 1.7 min.", "r²SCAN+U relaxation, 4 runs (9 atoms, spin-polarised): from 7 s (5×5×5 k-mesh, 6 steps) to 25 s (5×5×5 k-mesh, 11 steps) on 16 vCPUs, summing to 57 s.", "r²SCAN+U search for the lowest filling of the orbitals, 3 runs (spin-polarised, light settings): from 22 s (18 atoms, 9 k-points) to 96 s (9 atoms, 16 k-points) on 4 vCPUs (Intel Xeon), summing to 3.4 min.", "r²SCAN+U single point with band energies, 2 runs (18 atoms, 120 k-points, spin-polarised): 13 s (bands at 5 k-points) and 30 s (bands at 77 k-points) on 16 vCPUs (Intel Xeon).", "Together these used 90 vCPU-minutes."]}}